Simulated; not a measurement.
{"material": "Ta(110) on TiO₂-ended SrTiO₃(001) (cubic perovskite structure)", "family": "metal films on oxides and halides", "design": {"metal": "Ta(110)", "substrate": "SrTiO3(001):TiO2"}, "interface": "Ta(110) on TiO₂-ended SrTiO₃(001) (cubic perovskite structure)", "metal_structure": "bcc", "model": "A clean film on a clean face, at 0 K. It is strained to a common cell with at least six of its atoms to a layer, and never to a smaller one or a multiple of that, even where the two lattices match, so it usually meets the face at many different sites. The work of adhesion is the work to part them, or twice the metal's surface energy if that is less. The contact angle follows from it by the Young–Dupré equation.", "method": "r²SCAN+rVV10 with PAW at 450 eV, in the DFT code. The learned potential PET-MAD searched for the face's reconstruction and the film's placing, and DFT relaxed the lowest that it found, with the ceramic's lower half held and the film's outer layers rigid. There is no dipole correction. Each material's crystal and surface energy, and an insulator's band edges, were calculated once beforehand, and aren't among this design's timed runs.", "check_against_measurements": {"summary": "The work of adhesion was compared with published wetting, mostly read at second hand (Harding 1970, Ogino 1973, Li 1992, Gladkikh 2015, and others). Nearly all is of liquid drops, whose works were divided by 0.78, the median ratio of the liquids' measured tensions to the calculated surface energies. On 46 pairs, changes were 0.73 J/m² off, against 0.84 for predicting none, but changes of substrate alone were no better than predicting none, and Fe, Co and Ni on silica came out about 1 J/m² too low. So the least change is supported only for a change of metal. A single contact angle, fitted to all pairs, does better, at 0.60. Pairs that reacted in the laboratory were left out, though some are allowed here, such as Ti on MgO. The angle was not scored, and the height and the barrier are unchecked. Three pairs that were found later, on Y₂O₃ and BaTiO₃, were missed by 0.4 to 0.6 J/m², and leave those figures nearly as they are. Only 16 of the listed crystals were compared, so the rest are unchecked, as are films of Sb, Bi and compounds.", "properties": {"work of adhesion": {"bar": "missed, with an error in a change of 0.73 J/m² where at most 0.45 was allowed, and 73% of signs right where 80% were needed", "least_change_taken_as_resolved": "0.8 J/m²"}}, "failed": {"a work of adhesion's change between two substrates": "an error in a change of 0.68 J/m², against a bar of 0.45 and 0.60 for predicting no change"}}, "warnings": ["A barrier below about 1 eV may be no barrier at all, since r²SCAN's Fermi level stops near its own conduction edge, which lies up to 0.8 eV below HSE06's.", "There is no Hubbard U, and no spin unless the metal is a magnet, so electrons that pass to the oxide's cations are poorly described."], "work_of_adhesion_J_per_m2": 2.73, "work_to_part_J_per_m2": 2.73, "work_to_part_before_sides_relax_J_per_m2": 4.41, "work_to_part_by_PET_MAD_J_per_m2": 2.37, "contact_angle_degrees": 93, "metal_surface_energy_J_per_m2": 2.86, "ceramic_surface_energy_mean_of_both_faces_J_per_m2": 1.43, "first_layer_above_highest_ceramic_atom_angstrom": 1.14, "first_layer_to_nearest_ceramic_atom": {"Ta–Sr": {"least_angstrom": 4.34, "mean_angstrom": 4.58}, "Ta–O": {"least_angstrom": 2.09, "mean_angstrom": 2.14}, "Ta–Ti": {"least_angstrom": 2.63, "mean_angstrom": 2.83}}, "area_angstrom2": 75.9, "film_principal_strains": [0.0111, -0.022], "angle_as_laid_between_film_shortest_in_plane_bond_and_face_shortest_repeat_degrees": 15.9, "k_mesh": [5, 2, 1], "electron_barrier_with_HSE06_edges_eV": 0.07, "ceramic_HSE06_gap_on_its_mesh_eV": 3.36, "barrier_range_over_the_middle_atoms_eV": 0.57, "barrier_definition": "The bulk's HSE06 conduction edge, lined up on the electrostatic potential at the slab's middle atoms, less the slab's r²SCAN+rVV10 Fermi level. The range is the span of those atoms' line-ups. That span is between single sites of a thin, relaxed slab, and isn't the mean's error. In 101 test designs the innermost atoms alone moved the mean by at most about 0.25 eV.", "bulk_HSE06_and_r2SCAN_edges_seconds_on_16_CPUs": 19, "structure_relaxed_by_PET_MAD": {"cell_angstrom": [[3.897, 3.897, 0.0], [-11.691, 7.794, 0.0], [0.0, 0.0, 30.174]], "elements": ["Sr", "Sr", "Sr", "Sr", "Sr", "O", "O", "O", "O", "O", "Ti", "Ti", "Ti", "Ti", "Ti", "O", "O", "O", "O", "O", "O", "O", "O", "O", "O", "Sr", "Sr", "Sr", "Sr", "Sr", "O", "O", "O", "O", "O", "Ti", "Ti", "Ti", "Ti", "Ti", "O", "O", "O", "O", "O", "O", "O", "O", "O", "O", "Sr", "Sr", "Sr", "Sr", "Sr", "O", "O", "O", "O", "O", "Ti", "Ti", "Ti", "Ti", "Ti", "O", "O", "O", "O", "O", "O", "O", "O", "O", "O", "Ta", "Ta", "Ta", "Ta", "Ta", "Ta", "Ta", "Ta", "Ta", "Ta", "Ta", "Ta", "Ta", "Ta", "Ta", "Ta", "Ta", "Ta", "Ta", "Ta", "Ta", "Ta", "Ta", "Ta", "Ta", "Ta", "Ta", "Ta", "Ta", "Ta", "Ta", "Ta", "Ta", "Ta", "Ta", "Ta", "Ta", "Ta", "Ta", "Ta"], "positions_angstrom": [[-7.793, 7.795, 5.688], [-3.896, 3.898, 5.688], [-3.896, 7.795, 5.688], [-11.69, 7.795, 5.688], [0.001, 3.898, 5.688], [-5.846, 9.743, 5.5], [-1.949, 5.846, 5.5], [-5.846, 5.846, 5.5], [1.948, 1.948, 5.5], [-1.949, 1.948, 5.5], [-5.844, 9.743, 7.4], [-1.947, 5.846, 7.4], [-5.844, 5.846, 7.4], [-9.741, 9.743, 7.4], [-1.947, 1.949, 7.4], [-7.794, 9.743, 7.446], [-3.897, 5.846, 7.446], [-7.794, 5.846, 7.446], [0.0, 1.949, 7.446], [0.0, 5.846, 7.446], [-5.844, 7.794, 7.447], [-1.947, 3.897, 7.447], [-5.844, 3.897, 7.447], [-9.741, 7.794, 7.447], [1.95, 3.897, 7.447], [-7.794, 7.794, 9.417], [-3.897, 3.897, 9.417], [-3.897, 7.794, 9.417], [0.0, 0.0, 9.417], [0.0, 3.897, 9.417], [-5.846, 9.743, 9.417], [-1.949, 5.846, 9.417], [-5.846, 5.846, 9.417], [1.948, 1.948, 9.417], [-1.949, 1.948, 9.417], [-5.848, 9.717, 11.35], [-1.953, 5.872, 11.35], [-5.85, 5.845, 11.331], [1.938, 1.948, 11.314], [-1.945, 1.951, 11.314], [-7.816, 9.743, 11.412], [-3.885, 5.87, 11.387], [-7.8, 5.821, 11.386], [0.003, 1.949, 11.361], [0.028, 5.844, 11.412], [-5.872, 7.788, 11.362], [-1.94, 3.889, 11.441], [-5.811, 3.904, 11.361], [-9.744, 7.802, 11.44], [1.953, 3.897, 11.351], [-7.771, 7.716, 13.23], [-3.918, 3.977, 13.234], [-3.898, 7.794, 13.284], [-7.804, 11.651, 13.187], [0.013, 3.939, 13.191], [-5.862, 9.676, 13.341], [-1.925, 5.916, 13.341], [-5.844, 5.846, 13.343], [1.829, 2.076, 13.426], [-1.828, 1.82, 13.427], [-5.868, 9.654, 15.315], [-1.918, 5.94, 15.315], [-5.847, 5.848, 15.33], [-9.68, 9.574, 15.305], [-2.003, 2.121, 15.307], [-7.86, 9.212, 15.402], [-3.79, 5.488, 15.422], [-7.895, 6.207, 15.419], [-0.013, 1.95, 16.33], [0.07, 6.377, 15.405], [-5.483, 7.727, 15.453], [-1.354, 3.949, 15.351], [-6.21, 3.97, 15.454], [-10.344, 7.748, 15.349], [1.946, 3.888, 15.908], [2.4, 5.157, 17.761], [5.383, 6.535, 17.756], [-0.054, 6.559, 17.548], [2.879, 7.854, 17.435], [-2.362, 8.095, 17.565], [0.444, 9.352, 17.533], [-4.347, 10.14, 17.537], [-1.537, 11.394, 17.565], [-6.783, 11.639, 17.428], [-3.842, 12.931, 17.548], [3.89, 5.846, 20.042], [3.184, 3.158, 19.971], [1.493, 7.345, 19.936], [0.704, 4.635, 19.972], [-0.843, 8.907, 19.978], [-1.647, 6.162, 19.929], [-3.062, 10.582, 19.98], [-3.901, 7.796, 19.986], [-5.397, 12.142, 19.934], [-6.154, 9.429, 19.931], [2.332, 5.267, 22.344], [5.449, 6.436, 22.344], [-0.007, 6.826, 22.344], [3.111, 7.995, 22.344], [-2.345, 8.384, 22.344], [0.773, 9.553, 22.344], [-4.683, 9.943, 22.344], [-1.566, 11.112, 22.344], [-7.022, 11.502, 22.344], [-3.904, 12.671, 22.344], [3.89, 5.851, 24.674], [3.111, 3.123, 24.674], [1.552, 7.41, 24.674], [0.773, 4.682, 24.674], [-0.786, 8.969, 24.674], [-1.566, 6.241, 24.674], [-3.124, 10.528, 24.674], [-3.904, 7.8, 24.674], [-5.463, 12.086, 24.674], [-6.242, 9.358, 24.674]]}, "structure_relaxed_by_DFT": {"cell_angstrom": [[3.897, 3.897, 0.0], [-11.691, 7.794, 0.0], [0.0, 0.0, 30.174]], "elements": ["Sr", "Sr", "Sr", "Sr", "Sr", "O", "O", "O", "O", "O", "Ti", "Ti", "Ti", "Ti", "Ti", "O", "O", "O", "O", "O", "O", "O", "O", "O", "O", "Sr", "Sr", "Sr", "Sr", "Sr", "O", "O", "O", "O", "O", "Ti", "Ti", "Ti", "Ti", "Ti", "O", "O", "O", "O", "O", "O", "O", "O", "O", "O", "Sr", "Sr", "Sr", "Sr", "Sr", "O", "O", "O", "O", "O", "Ti", "Ti", "Ti", "Ti", "Ti", "O", "O", "O", "O", "O", "O", "O", "O", "O", "O", "Ta", "Ta", "Ta", "Ta", "Ta", "Ta", "Ta", "Ta", "Ta", "Ta", "Ta", "Ta", "Ta", "Ta", "Ta", "Ta", "Ta", "Ta", "Ta", "Ta", "Ta", "Ta", "Ta", "Ta", "Ta", "Ta", "Ta", "Ta", "Ta", "Ta", "Ta", "Ta", "Ta", "Ta", "Ta", "Ta", "Ta", "Ta", "Ta", "Ta"], "positions_angstrom": [[-7.793, 7.795, 5.688], [-3.896, 3.898, 5.688], [-3.896, 7.795, 5.688], [-11.69, 7.795, 5.688], [0.001, 3.898, 5.688], [-5.846, 9.743, 5.5], [-1.949, 5.846, 5.5], [-5.846, 5.846, 5.5], [1.948, 1.948, 5.5], [-1.949, 1.948, 5.5], [-5.844, 9.743, 7.4], [-1.947, 5.846, 7.4], [-5.844, 5.846, 7.4], [-9.741, 9.743, 7.4], [-1.947, 1.949, 7.4], [-7.794, 9.743, 7.446], [-3.897, 5.846, 7.446], [-7.794, 5.846, 7.446], [0.0, 1.949, 7.446], [0.0, 5.846, 7.446], [-5.844, 7.794, 7.447], [-1.947, 3.897, 7.447], [-5.844, 3.897, 7.447], [-9.741, 7.794, 7.447], [1.95, 3.897, 7.447], [-7.794, 7.794, 9.417], [-3.897, 3.897, 9.417], [-3.897, 7.794, 9.417], [0.0, 0.0, 9.417], [0.0, 3.897, 9.417], [-5.846, 9.743, 9.417], [-1.949, 5.846, 9.417], [-5.846, 5.846, 9.417], [1.948, 1.948, 9.417], [-1.949, 1.948, 9.417], [-5.843, 9.711, 11.349], [-1.954, 5.876, 11.349], [-5.847, 5.846, 11.333], [1.942, 1.943, 11.298], [-1.945, 1.955, 11.301], [-7.825, 9.738, 11.403], [-3.886, 5.867, 11.387], [-7.804, 5.823, 11.386], [0.0, 1.948, 11.361], [0.031, 5.851, 11.404], [-5.874, 7.787, 11.356], [-1.937, 3.887, 11.425], [-5.817, 3.903, 11.359], [-9.753, 7.804, 11.427], [1.948, 3.896, 11.34], [-7.781, 7.712, 13.237], [-3.915, 3.981, 13.236], [-3.9, 7.794, 13.297], [-7.807, 11.64, 13.157], [0.008, 3.946, 13.159], [-5.888, 9.684, 13.325], [-1.908, 5.895, 13.328], [-5.846, 5.846, 13.329], [1.831, 2.082, 13.422], [-1.829, 1.819, 13.421], [-5.901, 9.655, 15.29], [-1.901, 5.934, 15.291], [-5.854, 5.846, 15.299], [-9.726, 9.598, 15.286], [-1.983, 2.088, 15.292], [-7.894, 9.218, 15.384], [-3.773, 5.514, 15.376], [-7.919, 6.174, 15.372], [0.029, 1.924, 16.404], [0.091, 6.371, 15.386], [-5.537, 7.725, 15.384], [-1.306, 3.928, 15.333], [-6.154, 3.963, 15.384], [-10.372, 7.747, 15.318], [1.937, 3.911, 15.865], [2.356, 5.209, 17.768], [5.447, 6.509, 17.769], [-0.034, 6.623, 17.516], [2.918, 7.902, 17.391], [-2.354, 8.13, 17.536], [0.454, 9.409, 17.498], [-4.355, 10.078, 17.495], [-1.548, 11.358, 17.534], [-6.823, 11.598, 17.386], [-3.868, 12.869, 17.504], [3.896, 5.85, 20.021], [3.185, 3.143, 19.96], [1.498, 7.377, 19.925], [0.71, 4.657, 19.963], [-0.83, 8.916, 19.953], [-1.638, 6.185, 19.896], [-3.075, 10.57, 19.952], [-3.901, 7.795, 19.968], [-5.4, 12.113, 19.921], [-6.164, 9.404, 19.895], [2.334, 5.261, 22.259], [5.452, 6.43, 22.259], [-0.004, 6.82, 22.259], [3.114, 7.989, 22.259], [-2.342, 8.379, 22.259], [0.776, 9.548, 22.259], [-4.68, 9.938, 22.259], [-1.563, 11.107, 22.259], [-7.018, 11.496, 22.259], [-3.901, 12.666, 22.259], [3.893, 5.846, 24.589], [3.114, 3.118, 24.589], [1.555, 7.404, 24.589], [0.776, 4.677, 24.589], [-0.783, 8.963, 24.589], [-1.563, 6.235, 24.589], [-3.121, 10.522, 24.589], [-3.901, 7.794, 24.589], [-5.46, 12.081, 24.589], [-6.239, 9.353, 24.589]]}, "notes_on_the_results": {"warnings": ["The ceramic's highest atom, from which the height is taken, is one O that stands 1.16 Å higher than the top of the bare face. It needn't have risen alone."]}, "run_times": ["search of a film's placings with PET-MAD (115 atoms): 181 s on 16 vCPUs (AMD EPYC).", "r²SCAN+rVV10 relaxation of a slab, 5 runs (40 to 115 atoms): 78 to 612 s each on 16 vCPUs (AMD EPYC, Intel Xeon).", "r²SCAN+rVV10 levels of a slab (115 atoms): 80 s on 16 vCPUs (AMD EPYC)."]}